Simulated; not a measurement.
{"formula": "Sc3Mg2Hf2", "space_group": "Cmmm", "property": "orbital make-up of the electronic states", "method": {"name": "r²SCAN, with Löwdin's projections of the states", "program": "our DFT code", "known_error": "In our tests on 61 crystals, our DFT code and VASP agreed within 0.05 eV on a centre and 1 point on a share nine times in ten, but another choice of orbitals often changes a share by 10 to 60% of itself, and typically moves a centre by 0.1 eV, or by 0.3 for an early metal's d and 0.7 for a metal's p."}, "notes": ["Our DFT code projects the states on free atoms' orbitals, made orthogonal by Löwdin's method, and our own script averages over energy, so counts and shares are approximate.", "A shell's centre is the mean energy of the middle 80% of its filled states, over all its element's atoms, and its marks are the means around their 10% and 90% points. Its count includes its share of the bonds, so a formally empty shell has one too.", "Energies are from the Fermi level, and states are counted down to −17 eV. A shell may have gaps between its marks, so its centre is a mean and needn't be a level. Weight in a distant band can pull a mark far out, and the centre too.", "Densities of states are of both spins, and are converged to about 5%, except beside narrow peaks and in dips. Those at the Fermi level are averaged over about 0.1 eV, so beside a steep edge they take in its tail.", "The rest of the states lies in shells that aren't named, such as most elements' outer s, or in no orbital, as between the atoms. Most metals' empty p shells aren't projected on, so their neighbours' counts and shares take in part of that weight.", "The d shell of Sc is wide enough to take in part of the neighbours' states, so its weight in the filled states and at the Fermi level can be too high.", "These states are calculated without spin–orbit coupling, which would split Hf 5d."], "values": {"filled_shells": {"Sc 3d": {"electrons_per_atom": 1.9, "centre_eV": -1.07, "lower_mark_eV": -2.6, "upper_mark_eV": -0.2}, "Hf 5d": {"electrons_per_atom": 3.3, "centre_eV": -1.39, "lower_mark_eV": -2.7, "upper_mark_eV": -0.4}}, "states_at_the_fermi_level_per_eV_per_atom": 0.64, "mean_states_per_eV_per_atom_in_ranges_from_the_fermi_level": {"−1.5 to 0 eV": 0.96, "−0.3 to 0 eV": 0.68, "0 to 0.3 eV": 0.99, "0 to 1.5 eV": 1.08}, "shares_at_the_fermi_level_percent": {"Sc 3d": 54, "Hf 5d": 28, "the rest": 18}, "states_at_the_fermi_level_per_eV_per_atom_of_its_element": {"Sc 3d": 0.8, "Hf 5d": 0.62}}, "structure": {"cell": {"a": 4.951, "b": 21.218, "c": 3.129}, "sites": [["Sc", "2a", 0, 0, 0], ["Sc", "4i", 0, 0.1523, 0], ["Mg", "4j", 0, 0.4268, 0.5], ["Hf", "4j", 0, 0.2794, 0.5]], "relaxed_in": "r²SCAN", "starting_structure": "a calculated one from the Alexandria database"}, "ground_state": {"method": "r²SCAN", "program": "our DFT code", "energy_above_hull_meV_per_atom": 68, "magnetic_order": "none"}, "notes_on_the_results": {"notes": ["Within 1.5 eV of the Fermi level the density of states, per eV and atom and averaged over about 0.1 eV, is highest (1.52) at +1.45 eV. Within 1.5 eV of the Fermi level it is lowest (0.56) at −0.10 eV."]}, "run_times": {"this_property": ["Our DFT code, r²SCAN single point with density of states (7 atoms, 704 k-points, 4,116-point k-mesh for the density of states): 27 s on 16 vCPUs (AMD EPYC)."]}}